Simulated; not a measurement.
{"formula": "Y4CS", "space_group": "P2/m", "property": "plasma frequency and Fermi velocity", "method": {"name": "r²SCAN", "program": "The DFT code and BoltzTraP2 26.3.1", "known_error": "In our tests on 28 metals, its plasma frequencies missed the measured ones by 13% in the median and were mostly too high, most of all in the magnets Fe and FeSn, at 1.7 and 2.6 times the measured."}, "notes": ["BoltzTraP2 interpolated the bands from 1363 irreducible k-points. The sums over the Fermi surface are at 300 K, without spin–orbit coupling. The plasma frequency is Drude's, unscreened. All electrons are taken to have one mean free path λ, which isn't calculated. Correlations that make electrons heavier are left out.", "These are the figures of the magnetic order that is given, and can change much with that order."], "caution": "The crystal's structure or ground state is in some doubt; see the notes after the results.", "structure": {"cell": {"a": 6.391, "b": 3.728, "c": 6.555, "beta": 107.61}, "sites": [["Y", "2m", 0.2398, 0, 0.7692], ["Y", "2n", 0.232, 0.5, 0.2107], ["C", "1a", 0, 0, 0], ["S", "1f", 0, 0.5, 0.5]], "relaxed_in": "r²SCAN", "starting_structure": "a calculated one from the Alexandria database"}, "values": {"plasma_frequency_eV": 1.32, "rms_fermi_velocity_1e5_m_per_s": 2.08, "resistivity_times_mean_free_path_1e-16_ohm_m2": 62.1, "lowest_plasma_frequency_eV": 0.85, "highest_plasma_frequency_eV": 1.52, "resistivity_times_mean_free_path_along_best_axis_1e-16_ohm_m2": 48.0, "resistivity_times_mean_free_path_along_worst_axis_1e-16_ohm_m2": 130}, "ground_state": {"method": "r²SCAN", "program": "dft", "energy_above_hull_meV_per_atom": 58, "magnetic_order": "antiferromagnetic"}, "notes_on_the_results": {"notes": ["The plasma frequency is 1.52 eV at 15° from c, 1.49 along b and 0.85 at 15° from the normal to the bc plane, with a root mean square of 1.32. On their own k-mesh, these sums have 0.38 states per eV and atom at the Fermi level.", "The resistivity times λ is 48.0 × 10⁻¹⁶ Ω m² along b, 50.6 at 13° from c and 130 at 13° from the normal to the bc plane, with a harmonic mean of 62.1.", "The remaining notes are on the crystal's structure and ground state.", "Only some starts reach its moments, and DFT often gives such a metal moments that the real one lacks, so this one's may not be real."]}, "run_times": {"this_property": ["r²SCAN single point with band energies, 8 runs (12 atoms, 308 k-points, spin-polarised): from 24 s (bands at 78 k-points) to 55 s (bands at 682 k-points) on 16 vCPUs (AMD EPYC), summing to 5.7 min.", "BoltzTraP2, band interpolation and Boltzmann transport, 4 runs (12 atoms, 12 bands): from 4 s (78 irreducible k-points) to 12 s (1,363 irreducible k-points) on 4 vCPUs (AMD EPYC), summing to 25 s.", "Together these used 92 vCPU-minutes."]}}